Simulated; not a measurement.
{"formula": "Ba3Sc2NbO9", "space_group": "P-3m1", "property": "orbital make-up of the electronic states", "method": {"name": "r²SCAN, with Löwdin's projections of the states", "program": "our DFT code", "known_error": "In our tests on 61 crystals, our DFT code and VASP agreed within 0.05 eV on a centre and 1 point on a share nine times in ten, but another choice of orbitals often changes a share by 10 to 60% of itself, and typically moves a centre by 0.1 eV, or by 0.3 for an early metal's d and 0.7 for a metal's p."}, "notes": ["Our DFT code projects the states on free atoms' orbitals, made orthogonal by Löwdin's method, and our own script averages over energy, so counts and shares are approximate.", "A shell's centre is the mean energy of the middle 80% of its filled states, over all its element's atoms, and its marks are the means around their 10% and 90% points. Its count includes its share of the bonds, so a formally empty shell has one too.", "What a shell has below the lowest energy that is counted, as in the 2s bands of N, O and F, is left out, so its count can be short.", "Energies are from the Fermi level, and states are counted down to −12 eV, or −17 for Ba 5p. A shell may have gaps between its marks, so its centre is a mean and needn't be a level. Weight in a distant band can pull a mark far out, and the centre too.", "Densities of states are of both spins, and are converged to about 5%, except beside narrow peaks and in dips. Those at the Fermi level are averaged over about 0.1 eV, so beside a steep edge they take in its tail.", "The rest of the states lies in shells that aren't named, such as most elements' outer s, or in no orbital, as between the atoms. Most metals' empty p shells aren't projected on, so their neighbours' counts and shares take in part of that weight.", "The empty d shell of Ba is projected on for the shares, and not for the counts.", "The d shells of Ba and Sc are wide enough to take in part of the neighbours' states, so their weight in the filled states and at the Fermi level can be too high.", "These states are calculated without spin–orbit coupling, which would split Ba 5p.", "The remaining notes are on the crystal's structure and ground state.", "r²SCAN can give a metal moments that are too large, or that the real one lacks, and can choose the wrong order."], "caution": "The crystal's structure or ground state is in some doubt; see the notes after the results.", "structure": {"cell": {"a": 5.844, "c": 7.2}, "sites": [["Ba", "1a", 0, 0, 0], ["Ba", "2d", "1/3", "2/3", 0.33], ["Sc", "2d", "1/3", "2/3", 0.8316], ["Nb", "1b", 0, 0, 0.5], ["O", "3e", 0.5, 0, 0], ["O", "6i", 0.1614, 0.8386, 0.6594]], "relaxed_in": "r²SCAN", "starting_structure": "a calculated one from the Alexandria database"}, "values": {"filled_shells": {"Ba 5p": {"electrons_per_atom": 5.9, "centre_eV": -10.42, "lower_mark_eV": -10.7, "upper_mark_eV": -9.4}, "Sc 3d": {"electrons_per_atom": 1.2, "centre_eV": -2.22, "lower_mark_eV": -4.2, "upper_mark_eV": -1.1}, "Nb 4d": {"electrons_per_atom": 2.6, "centre_eV": -3.36, "lower_mark_eV": -4.3, "upper_mark_eV": -2.5}, "O 2p": {"electrons_per_atom": 5.1, "centre_eV": -1.71, "lower_mark_eV": -3.5, "upper_mark_eV": -0.5}}, "states_at_the_fermi_level_per_eV_per_atom": 0.29, "mean_states_per_eV_per_atom_in_ranges_from_the_fermi_level": {"−1.5 to 0 eV": 0.97, "−0.3 to 0 eV": 0.46, "0 to 0.3 eV": 0.22, "0 to 1.5 eV": 0.044}, "shares_at_the_fermi_level_percent": {"O 2p": 95, "Ba 5d": 2, "Sc 3d": 1, "the rest": 2}, "states_at_the_fermi_level_per_eV_per_atom_of_its_element": {"Ba 5d": 0.032, "Sc 3d": 0.013, "Nb 4d": 0.006, "O 2p": 0.47}}, "ground_state": {"method": "r²SCAN", "program": "our DFT code", "energy_above_hull_meV_per_atom": 32, "magnetic_order": "ferromagnetic", "kind_of_order_is_decided_in_this_method": false}, "notes_on_the_results": {"notes": ["Within 1.5 eV of the Fermi level the density of states, per eV and atom and averaged over about 0.1 eV, is highest (1.38) at −0.75 eV. It stays above half of that from −2.43 to −0.23 eV, which reaches beyond those 1.5 eV. Within 1.5 eV of the Fermi level it is lowest (0.000) at the upper end of that range.", "The remaining notes are on the crystal's structure and ground state.", "The magnetic order is undecided, since the lowest states are too close to rank with confidence.", "The ground state's Fermi level lies about 0.2 eV below a gap of about 3.3 eV, with 1 hole between them for every 15 atoms. The crystal's carriers and moments are those of holes in its anions' p bands. A functional without exact exchange spreads such holes too far, and so can a hybrid on the same symmetric structure. A real crystal would probably trap them, on single anions or in bonds between two, and not be a magnetic metal."]}, "run_times": {"this_property": ["Our DFT code, r²SCAN single point with density of states, 2 runs (15 atoms, 245 k-points, 1,521-point k-mesh for the density of states, spin-polarised): 50 to 54 s each on 16 vCPUs (AMD EPYC).", "Of these, the runs added for the analysis of the shells (methods run: r²SCAN) used 13 vCPU-minutes.", "Of these, the runs added for the analysis of the Fermi level (methods run: r²SCAN) used 14 vCPU-minutes.", "A calculation may also rest on runs that weren't added for it."]}}